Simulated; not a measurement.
{"formula": "InSe", "space_group": "P6_3/mmc", "property": "doping limits", "method": {"name": "r²SCAN+rVV10 supercells of the charged native defects, at one k-point, corrected for their size, and set against HSE06's band edges", "program": "VASP 6.6.1, with our DFT code for the band edges and the permittivity, and pydefect 0.10.1 for the correction", "known_error": "Where two crystals' limits differed by 0.75 eV or more, the one with the lower value had reached the higher measured carrier density in 26 of 26 p-type pairs, mostly against three oxides, and 36 of 47 n-type ones, and in wide gaps the limits can be too hopeful by 0.7 eV or more."}, "notes": ["The limits are from vacancies of In and Se; the vacancy of a whole In₂ group; interstitial In and Se; the antisites In on Se and Se on In. Net charges are in brackets, with any spin. The elements' usual charges are no guide here, so each is taken with its electrons paired at growing charges of both signs, up to one that is too great for it, and beyond 4 only as far as its ions' full charges lead. Unpaired electrons are tried where one of those states has a level for them. A listed state needn't be the defect's stable one anywhere in the gap, and at a high charge may include carriers that the host traps beside it. A defect that rebuilds its bonds in a way that wasn't calculated may cost less, which would make a limit too hopeful. No group was calculated as an interstitial. The supercell has 56 atoms, and its images lie 10.6 Å apart. There, at one mean-value k-point, away from Γ, VASP relaxed 93 defect structures with PBEsol, and then, with r²SCAN+rVV10, each defect's best at each charge that it held. A relaxation stops, often at its first step in the second functional, once it is predicted to gain under 4 meV more in the first or 8 meV in the second, and that gain is counted. One that runs out of steps may have up to 50 meV left. The size correction (after Kumagai and Oba) uses a static permittivity of 7.4 to 10.5 by axis.", "A limit is the Fermi level at which the first of these native defects costs nothing, and says nothing of whether a dopant dissolves or is shallow."], "caution": "The crystal's structure or ground state is in some doubt; see the notes after the results.", "values": {"host_band_gap_eV": 1.2, "p_type_limit_above_valence_band_eV": -0.15, "n_type_limit_below_conduction_band_eV": -0.87, "growth_for_these_limits": "the best for each doping"}, "structure": {"cell": {"a": 4.017, "c": 16.931}, "sites": [["In", "4f", "1/3", "2/3", 0.1677], ["Se", "4f", "1/3", "2/3", 0.5928]], "relaxed_in": "r²SCAN+rVV10", "starting_structure": "a calculated one from the Materials Project"}, "ground_state": {"method": "r²SCAN+rVV10", "program": "our DFT code", "energy_above_hull_meV_per_atom": 0, "magnetic_order": "none"}, "notes_on_the_results": {"notes": ["Aligned by the mean electrostatic potential, HSE06's valence-band top lies 0.18 eV below r²SCAN+rVV10's, and its conduction-band bottom 0.17 eV above r²SCAN+rVV10's, whose gap is 0.84 eV with the supercell's settings. The chemical potentials are bounded by the crystal's competing phases, calculated in our DFT code with r²SCAN+rVV10 at 0 K. Any lower form of its own formula is ignored.", "p-type limit: −0.15 eV, counted from the valence-band top into the gap, and so inside the band. Only with the Fermi level there would interstitial In (3+) cost nothing. By HSE06's edges that is too near the edge to tell whether p-type doping is hindered. This is in the growth that favours p-type doping most, with chemical potentials, counted from the elements at 0 K, of −0.58 eV for In and −0.73 eV for Se, in equilibrium with solid In₂Se₃ from the Materials Project.", "In that growth, with the Fermi level at the valence-band top, the formation energies, in the order in which the donors would pin it, are 0.44 eV for interstitial In (3+), 0.48 eV for interstitial In (2+, spin 1/2), 0.89 eV for interstitial Se (2+), 0.62 eV for interstitial In (+), 2.57 eV for interstitial Se (4+), 1.97 eV for In on Se (3+), 2.21 eV for In on Se (2+, spin 1/2), 2.37 eV for the Se vacancy (2+), 4.54 eV for the In vacancy (3+), 3.59 eV for the In vacancy (2+, spin 1/2), 2.17 eV for the Se vacancy (+, spin 1/2), 2.20 eV for In on Se (+), 2.41 eV for interstitial Se (+, spin 1/2), 3.04 eV for Se on In (+), 3.05 eV for the In vacancy (+, spin 1) and 5.01 eV for the In₂ vacancy (+, spin 3/2). Where a defect costs more at a greater charge, by these energies it never takes that charge with the Fermi level in the gap. Interstitial In (3+) has 6 Se at 2.81 Å.", "n-type limit: −0.87 eV, counted from the conduction-band bottom into the gap, and so inside the band. Only with the Fermi level there would the In vacancy (3−) and the Se vacancy (2−) cost nothing. This is in the growth that favours n-type doping most, with chemical potentials, counted from the elements at 0 K, of −0.24 eV for In and −1.07 eV for Se.", "In that growth, with the Fermi level at the conduction-band bottom, the formation energies, in the order in which the acceptors would pin it, are 2.62 eV for the In vacancy (3−), 1.75 eV for the Se vacancy (2−), 2.07 eV for the In vacancy (2−, spin 1/2), 3.28 eV for Se on In (3−), 4.49 eV for the In₂ vacancy (4−), 3.46 eV for In on Se (3−), 2.40 eV for interstitial Se (2−), 2.59 eV for In on Se (2−, spin 1/2), 1.43 eV for the Se vacancy (−, spin 1/2), 4.35 eV for the In₂ vacancy (3−, spin 1/2), 2.95 eV for Se on In (2−, spin 1/2), 1.49 eV for the In vacancy (−), 2.20 eV for In on Se (−), 2.22 eV for interstitial Se (−, spin 1/2), 4.51 eV for the In₂ vacancy (2−), 2.57 eV for interstitial In (−), 2.65 eV for Se on In (−) and 5.04 eV for the In₂ vacancy (−, spin 1/2). Where a defect costs more at a greater charge, by these energies it never takes that charge with the Fermi level in the gap. Around the In vacancy (3−), one In atom nearby moves 1.4 Å, to lie between two empty sites, and then has 6 Se at 3.31 to 3.36 Å.", "The Se vacancy (4+), the Se vacancy (3+), the In₂ vacancy (2+), interstitial Se (3+), In on Se (5+), In on Se (4+), Se on In (3+) and Se on In (2+) are left out, since each doesn't hold that charge here, and takes electrons from the valence band or from distant atoms. The Se vacancy (4−), the Se vacancy (3−), the In₂ vacancy (6−), interstitial In (3−), interstitial In (2−), interstitial Se (4−), interstitial Se (3−) and Se on In (5−) are left out, since each doesn't hold that charge here, and gives electrons to the conduction band or to distant atoms. Whether a defect holds a charge was tested only in PBEsol or r²SCAN, so a state that is left out might be held with the Fermi level between r²SCAN's band edge and HSE06's. Both limits lie beyond r²SCAN's own band edges, so such a state could pin the Fermi level sooner. A hole or an electron in a wide orbital that is made of a band's own states is taken to move with that band's edge from r²SCAN to HSE06. The formation energies above include that change, which is 0.18 eV for the In vacancy (+, spin 1), 0.73 eV for the In vacancy (3+), 0.37 eV for the In vacancy (2+, spin 1/2), 0.18 eV for the Se vacancy (+, spin 1/2), 0.18 eV for the In₂ vacancy (+, spin 3/2), 0.17 eV for interstitial Se (+, spin 1/2) and 0.35 eV for In on Se (3−). Far inside a band, a charge state that wasn't calculated can form first. So may one that the defect doesn't hold at the band's edge. Such a limit can therefore be too hopeful, by up to about 1 eV.", "The remaining notes are on the crystal's structure and ground state.", "At its size, the gap in r²SCAN+rVV10 is typically 20 to 40% too narrow, by our tests, and can be under half the real one."]}, "run_times": {"this_property": ["Our DFT code, r²SCAN single point, 2 runs (8 atoms): 5 s (72 k-points) and 9 s (243 k-points) on 4 vCPUs (Intel Xeon 6975P-C).", "Our DFT code, r²SCAN single point with band energies, 3 runs (8 atoms): from 6 s (98 k-points, bands at 4 k-points) to 9 s (128 k-points, bands at 78 k-points) on 4 vCPUs, summing to 23 s.", "Our DFT code, HSE06 single point (8 atoms, 98 k-points): 26 s on 16 vCPUs (AMD EPYC).", "Our DFT code, r²SCAN DFPT Γ-point phonons, permittivity and Born charges with their ground state (8 atoms, 128 k-points, 128-point k-mesh for the density and further k-points of its own for the field's response): 24 s on 16 vCPUs (AMD EPYC).", "pydefect, finite-size charge corrections, 132 runs: 1 to 4 s each on 4 vCPUs, summing to 4.9 min.", "Its runs, timed or not, include those on the perfect crystal, and any on an element, but not those behind its hull of competing phases."]}}